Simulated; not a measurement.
{"formula": "SrMg2InSn2", "space_group": "P-3m1", "property": "plasma frequency and Fermi velocity", "method": {"name": "r²SCAN", "program": "The DFT code and BoltzTraP2 26.3.1", "known_error": "In our tests on 28 metals, its plasma frequencies missed the measured ones by 13% in the median and were mostly too high, most of all in the magnets Fe and FeSn, at 1.7 and 2.6 times the measured."}, "notes": ["BoltzTraP2 interpolated the bands from 348 irreducible k-points. The sums over the Fermi surface are at 300 K, without spin–orbit coupling. The plasma frequency is Drude's, unscreened. All electrons are taken to have one mean free path λ, which isn't calculated. Correlations that make electrons heavier are left out."], "structure": {"cell": {"a": 4.936, "c": 7.797}, "sites": [["Sr", "1a", 0, 0, 0], ["Mg", "2d", "1/3", "2/3", 0.3518], ["In", "1b", 0, 0, 0.5], ["Sn", "2d", "1/3", "2/3", 0.7473]], "relaxed_in": "r²SCAN", "starting_structure": "a calculated one from the Alexandria database"}, "values": {"plasma_frequency_eV": 4.24, "rms_fermi_velocity_1e5_m_per_s": 7.02, "resistivity_times_mean_free_path_1e-16_ohm_m2": 20.6, "lowest_plasma_frequency_eV": 2.56, "highest_plasma_frequency_eV": 4.87, "resistivity_times_mean_free_path_along_best_axis_1e-16_ohm_m2": 16.1, "resistivity_times_mean_free_path_along_worst_axis_1e-16_ohm_m2": 47.2}, "ground_state": {"method": "r²SCAN", "program": "dft", "energy_above_hull_meV_per_atom": 84, "magnetic_order": "none"}, "notes_on_the_results": {"notes": ["The plasma frequency is 4.87 eV in the ab plane and 2.56 along c, with a root mean square of 4.24. On their own k-mesh, these sums have 0.38 states per eV and atom at the Fermi level.", "The resistivity times λ is 16.1 × 10⁻¹⁶ Ω m² in the ab plane and 47.2 along c, with a harmonic mean of 20.6."]}, "run_times": {"this_property": ["r²SCAN single point with band energies, 2 runs (6 atoms, 320 k-points): 10 s (bands at 54 k-points) and 12 s (bands at 161 k-points) on 4 vCPUs (AMD EPYC).", "r²SCAN single point with band energies, 3 runs (6 atoms, 320 k-points): from 7 s (bands at 348 k-points) to 10 s (bands at 320 k-points) on 16 vCPUs (AMD EPYC), summing to 25 s.", "BoltzTraP2, band interpolation and Boltzmann transport, 3 runs (6 atoms): from 5 s (4 bands, 54 irreducible k-points) to 7 s (5 bands, 348 irreducible k-points) on 4 vCPUs (AMD EPYC), summing to 18 s.", "Together these used 9.3 vCPU-minutes."]}}